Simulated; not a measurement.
{"formula": "Ta2Nb10RhAu3", "space_group": "Pmmm", "property": "Mössbauer parameters", "of": {"nucleus": "197Au"}, "method": {"name": "r²SCAN", "program": "dft", "known_error": "Those of linear gold(I) were 11 to 38% too small, and those of square-planar gold(III) up to 1.9 mm/s off, most of all where the measured one is near zero."}, "notes": ["Spin–orbit coupling is left out, which can move the gradients at and beside Ta and Au. In our tests it moved some heavy elements' by next to nothing, and Bi's in Bi₂Se₃ by over half.", "The line was fitted to shifts from −1.47 to +2.45 mm/s, so one outside that range may be further off."], "caution": "Some of these results are doubtful; see the notes after them.", "values": {"sites": {"Au1": {"isomer_shift_mm_per_s": null, "quadrupole_splitting_mm_per_s": -0.04, "Vzz_1e21_V_per_m2": -0.38, "asymmetry": 0.79, "Vzz_axis": "along b"}, "Au2": {"isomer_shift_mm_per_s": null, "quadrupole_splitting_mm_per_s": 0.16, "Vzz_1e21_V_per_m2": 1.42, "asymmetry": 0.76, "Vzz_axis": "along b"}}}, "structure": {"cell": {"a": 5.187, "b": 5.215, "c": 10.391}, "sites": [["Ta", "2m", 0, 0.2534, 0], ["Nb", "2n", 0, 0.2489, 0.5], ["Nb", "2s", 0.5, 0, 0.1197], ["Nb", "2s", 0.5, 0, 0.3732], ["Nb", "4x", 0.2521, 0.5, 0.2459], ["Rh", "1f", 0.5, 0.5, 0], ["Au", "1h", 0.5, 0.5, 0.5], ["Au", "2q", 0, 0, 0.248]], "relaxed_in": "r²SCAN", "starting_structure": "a calculated one, made by putting other elements into a structure from the Materials Project or the Crystallography Open Database and relaxing it with the learned potential PET-OMat"}, "ground_state": {"method": "r²SCAN", "program": "dft", "energy_above_hull_meV_per_atom": 17, "magnetic_order": "none"}, "notes_on_the_results": {"notes": ["The parameters are for atoms at rest. Velocities are for the γ ray of 77.3 keV. The splitting has the sign of eQVzz, for the ground level's tabulated quadrupole moment Q of +547 mb (Stone, IAEA, INDC(NDS)-0833, 2021). A site's number counts its element's sites in the structure's order.", "At Au1 the isomer shift comes out as +5.06 mm/s.", "At Au1, a coarser mesh of k-points changes the quadrupole splitting by 0.01 mm/s.", "At Au2 the isomer shift comes out as +5.03 mm/s.", "By Löwdin's projections in the DFT code, Au1's d orbitals hold 9.41 electrons, and dxy + dx²−y² − (dxz + dyz)/2 − dz² is 0.00, with z along the axis of Vzz; Au2's d orbitals hold 9.40 electrons, and dxy + dx²−y² − (dxz + dyz)/2 − dz² is 0.00, with z along the axis of Vzz. These counts move charge from anions to cations, so they compare only between sites with like neighbours, and to about 0.03 electron. A positive imbalance makes Vzz more positive, but uneven p orbitals, which aren't counted, often outweigh it.", "The isomer shift is against a source in Pt, from the density at the nucleus by a straight line that is fitted to the measured shifts of 12 sites. It misses those by nearly a fifth of their range, so the shift isn't given as a value."]}, "run_times": {"this_property": ["r²SCAN single point with electric field gradients (16 atoms, 648 k-points): 68 s on 4 vCPUs (AMD EPYC).", "r²SCAN single point with electric field gradients on a coarser k-mesh as a check (16 atoms, 320 k-points): 3.1 min on 4 vCPUs (Intel Xeon).", "r²SCAN single point (16 atoms, 320 k-points): 22 s on 16 vCPUs (AMD EPYC).", "Together these used 23 vCPU-minutes."]}}